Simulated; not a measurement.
{"formula": "MnSe", "space_group": "P6_3mc", "property": "quasiparticle band gap", "method": {"name": "G₀W₀ from r²SCAN, without phonons or spin–orbit coupling, but for the values that name the coupling", "program": "VASP 6.6.1", "known_error": "In our tests on 16 magnetic insulators of 3d metals, G₀W₀ from r²SCAN missed the measured gap, mostly an optical one, by 0.35 eV on average and by 1.1 at worst, and was usually too narrow."}, "notes": ["Whether the gap is direct is judged in the zone of the magnetic cell, which is twice as large as the crystal's primitive cell and folds its bands.", "Excitations within a partly filled d shell can absorb light far below this gap.", "VASP gives the quasiparticle levels, in the ground state's magnetic order, and our own scripts extrapolate them in k-points and basis and interpolate them between k-points.", "The remaining notes are on the crystal's structure and ground state.", "r²SCAN can choose the wrong magnetic order, or give one to a crystal that really has none."], "caution": "Some of these results are doubtful; see the notes after them.", "values": {"band_gap_eV": 3.4, "gap_type": "direct, or nearly so", "least_direct_gap_eV": 3.4, "numerical_error_eV": 0.18, "band_gap_with_spin_orbit_eV": 3.35, "band_gap_in_r²SCAN_eV": 2.38, "quasiparticle_weight_at_valence_top": 0.73, "quasiparticle_weight_at_conduction_bottom": 0.77}, "measured": ["The measured band gap is about 3.4 eV, from excitonic transitions, at a low temperature, by optical reflectivity, on a superlattice of 50 nm MnSe and 10 nm CdSe layers, taken here to be of the form with space group P6_3mc (Grzybowski et al., arXiv:2611.09509, 2026).", "A measured gap includes the effects of vibrations and of spin–orbit coupling, which usually narrow it, and an optical one is lower again by the exciton's binding. Where the gap is indirect, a value that isn't said to be direct or indirect may be the lowest direct gap.", "Measured on MnSe (P63mc): band gap 3.5 eV (nanostructure, optical gap)."], "structure": {"cell": {"a": 4.133, "c": 6.767}, "sites": [["Mn", "2b", "1/3", "2/3", 0], ["Se", "2b", "1/3", "2/3", 0.3746]], "relaxed_in": "r²SCAN", "starting_structure": "a measured one from the Crystallography Open Database"}, "ground_state": {"method": "r²SCAN", "program": "our DFT code", "energy_above_hull_meV_per_atom": 0, "band_gap_eV": 2.38, "magnetic_order": "antiferromagnetic"}, "notes_on_the_results": {"notes": ["Other k-points, in another valley or along a flat band, lie so near an edge in energy that whether the gap is direct is too close to tell.", "In r²SCAN the conduction-band bottom lies elsewhere.", "By their charge within the atoms' spheres, the states at the top are 38% Mn d and 31% Se p, and those at the bottom 22% Se s and 12% Mn d. At the bottom, most of the charge lies between the spheres. At the k-points that were calculated, the lowest empty level with 35% or more of its charge in d orbitals lies 0.23 eV above the bottom. It has 56% in them, with most on Mn. In r²SCAN a d level is the lowest. In these runs r²SCAN's own gap is 2.38 eV, and these two states lie 2.65 eV apart in it. The electrons' permittivity ε∞, in the RPA on r²SCAN's orbitals, is 5.9 on the finest mesh, and 6.2 on the one before. The quasiparticles' weights Z are 0.73 at the top and 0.77 at the bottom.", "Convergence: meshes of 8 and 12 k-points, with the screening and the empty bands cut off at 100 eV, put the two edge states 3.34 eV apart. Extrapolating the mesh changes that by +0.03 eV, and extrapolating the basis by +0.03 eV. These steps are numerical, and only their sum is G₀W₀'s gap. The basis's effect was found on a coarse mesh, in the chemical cell with parallel spins, with cutoffs of up to 400 eV, and carried to these states by a fit on their orbitals. The gap's numerical error is about ±0.18 eV, mostly from the basis.", "With spin–orbit coupling and the spins along c, the gap is 3.35 eV and the lowest empty d level lies 0.23 eV above the bottom. The shifts are those of like states in self-consistent r²SCAN+U, at the edges' k-points and others near them in energy. That run has a U of 4 eV, starts from the collinear filling of the d orbitals, and tries no other.", "The remaining notes are on the crystal's structure and ground state.", "In its magnetic order, a distortion strains the crystal by up to 0.5%, which is averaged out in the structure that is given."]}, "run_times": {"this_property": ["Our DFT code, r²SCAN single point with band energies (8 atoms, 180 k-points, bands at 3 k-points, spin-polarised): 24 s on 4 vCPUs (AMD EPYC)."]}}